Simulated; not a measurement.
{"formula": "Mg2Ir2Ga", "space_group": "Immm", "property": "plasma frequency and Fermi velocity", "method": {"name": "r²SCAN", "program": "The DFT code and BoltzTraP2 26.3.1", "known_error": "In our tests on 28 metals, its plasma frequencies missed the measured ones by 13% in the median and were mostly too high, most of all in the magnets Fe and FeSn, at 1.7 and 2.6 times the measured."}, "notes": ["BoltzTraP2 interpolated the bands from 356 irreducible k-points. The sums over the Fermi surface are at 300 K, without spin–orbit coupling. The plasma frequency is Drude's, unscreened. All electrons are taken to have one mean free path λ, which isn't calculated. Correlations that make electrons heavier are left out."], "caution": "The crystal's structure or ground state is in some doubt; see the notes after the results.", "values": {"plasma_frequency_eV": 4.39, "rms_fermi_velocity_1e5_m_per_s": 6.2, "resistivity_times_mean_free_path_1e-16_ohm_m2": 17.4, "lowest_plasma_frequency_eV": 3.11, "highest_plasma_frequency_eV": 5.54, "resistivity_times_mean_free_path_along_best_axis_1e-16_ohm_m2": 13.3, "resistivity_times_mean_free_path_along_worst_axis_1e-16_ohm_m2": 27.6}, "structure": {"cell": {"a": 3.893, "b": 5.585, "c": 7.757}, "sites": [["Mg", "4i", 0, 0, 0.2988], ["Ir", "4g", 0, 0.2722, 0], ["Ga", "2b", 0, 0.5, 0.5]], "relaxed_in": "r²SCAN", "starting_structure": "a calculated one from the Alexandria database"}, "ground_state": {"method": "r²SCAN", "program": "dft", "energy_above_hull_meV_per_atom": 36, "magnetic_order": "none"}, "notes_on_the_results": {"notes": ["The plasma frequency is 5.54 eV along a, 4.18 along b and 3.11 along c, with a root mean square of 4.39. On their own k-mesh, these sums have 0.32 states per eV and atom at the Fermi level.", "The resistivity times λ is 13.3 × 10⁻¹⁶ Ω m² along a, 16.4 along b and 27.6 along c, with a harmonic mean of 17.4.", "The remaining notes are on the crystal's structure and ground state.", "The crystal lies 36 meV per atom above another structure of this formula, one from OQMD in space group P4/mbm."]}, "run_times": {"this_property": ["r²SCAN single point with band energies, 3 runs (5 atoms, 576 k-points): from 15 s (bands at 152 k-points) to 19 s (bands at 320 k-points) on 4 vCPUs (AMD EPYC), summing to 49 s.", "BoltzTraP2, band interpolation and Boltzmann transport, 2 runs (5 atoms, 4 bands): 8 s (152 irreducible k-points) and 8 s (356 irreducible k-points) on 4 vCPUs (AMD EPYC).", "Together these used 4.3 vCPU-minutes."]}}